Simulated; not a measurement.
{"formula": "MgBeO2", "space_group": "Pna2_1", "property": "second-order optical susceptibility", "method": {"name": "r²SCAN perturbation theory to third order, for the electrons at low frequency with the ions held", "program": "The DFT code, with our own scripts for the figures over directions", "known_error": "In our tests on 17 crystals with gaps over 1.5 eV in r²SCAN, a main entry was typically 15% from the one measured with infrared light and at worst 3 times it, in NaNO₂, and small entries were far rougher."}, "notes": ["The response has local fields but no excitons, and keeps r²SCAN's own gap, which is about 5.6 eV on its k-mesh, though a mesh can miss the band edges.", "d is half of χ⁽²⁾, in Voigt's notation with x, y and z along a, b and c. Symmetry, and Kleinman's at low frequency, gives the entries that aren't listed, and all change sign in the inverted crystal.", "A powder's d is Kurtz and Perry's root mean square over orientations, which ignores phase matching. The largest d is a size, without its sign.", "Miller's ratio is the powder's d over the cube of the mean linear susceptibility.", "The remaining notes are on the crystal's structure and ground state.", "The gap in r²SCAN is typically 20 to 30% too narrow, by our tests."], "structure": {"cell": {"a": 5.135, "b": 6.017, "c": 4.679}, "sites": [["Mg", "4a", 0.099, 0.1213, 0], ["Be", "4a", 0.0703, 0.6247, 0.0152], ["O", "4a", 0.0468, 0.5982, 0.3634], ["O", "4a", 0.1083, 0.1504, 0.4261]], "relaxed_in": "r²SCAN", "starting_structure": "a calculated one from the Alexandria database"}, "values": {"powder_d_pm_per_V": 0.45, "largest_d_with_pump_and_harmonic_polarised_alike_pm_per_V": 0.98, "light_polarised_for_that_d": "along c", "d_pm_per_V": {"d33": -0.98, "d31": 0.46, "d32": 0.14}, "refractive_indices_for_light_polarised": {"along a": 1.697, "along b": 1.694, "along c": 1.706}, "miller_ratio_pm_per_V": 0.068}, "ground_state": {"method": "r²SCAN", "program": "dft", "energy_above_hull_meV_per_atom": 103, "magnetic_order": "none"}, "run_times": {"this_property": ["r²SCAN DFPT Raman tensors and χ⁽²⁾ with their ground state (16 atoms, 36 k-points, 100-point k-mesh for the density and further k-points of its own for the field's response): 50 s on 16 vCPUs (AMD EPYC)."]}}